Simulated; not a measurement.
{"formula": "SrRuF5", "space_group": "C2/c", "property": "refractive index and optical absorption", "method": {"name": "r²SCAN by independent particles, moved to HSE06's gap, without excitons, local fields, phonons or spin–orbit coupling", "program": "dft", "known_error": "We have no test on magnets, and in our tests on 54 other crystals with direct gaps over 1.2 eV, it missed the refractive index measured below the gap by 3% on average."}, "notes": ["The onsets share the error of HSE06's gap. In our one test on a magnet of a 4d or 5d metal HSE06's gap was about 2 eV wider than the measured one, and in 44 magnetic insulators of 3d metals it missed by 0.7 eV on average.", "Coordinates of k are in the reciprocal axes of the conventional cell.", "The remaining notes are on the crystal's structure and ground state.", "r²SCAN can choose the wrong magnetic order, or give one to a crystal that really has none."], "caution": "Some of these results are doubtful; see the notes after them.", "values": {"refractive_index_at_long_wavelengths": 1.55, "electronic_permittivity": 2.4, "refractive_index_at_589_nm": 1.58, "refractive_index_at_589_nm_by_polarisation": {"along b": 1.54, "perpendicular to the bc plane": 1.57, "along c": 1.63}, "birefringence_at_long_wavelengths": 0.058, "birefringence_at_589_nm": 0.088, "abbe_number": null, "onset_of_direct_absorption_at_1_per_μm_eV": 2.71, "onset_above_band_gap_eV": 0.04, "onset_of_direct_absorption_at_10_per_μm_eV": 3.82, "direct_absorption_at_589_nm_per_μm": 0, "efficiency_of_an_ideal_solar_cell_0.5_μm_thick_by_direct_absorption_percent": 3.0}, "structure": {"cell": {"a": 9.497, "b": 6.801, "c": 7.944, "beta": 114.76}, "sites": [["Sr", "4e", 0, 0.4532, 0.25], ["Ru", "4a", 0, 0, 0], ["F", "4e", 0, 0.0842, 0.25], ["F", "8f", 0.0108, 0.2898, 0.9712], ["F", "8f", 0.2261, 0.0187, 0.6158]], "relaxed_in": "r²SCAN", "starting_structure": "a calculated one from the Alexandria database"}, "ground_state": {"method": "r²SCAN", "program": "dft", "energy_above_hull_meV_per_atom": 51, "magnetic_order": "antiferromagnetic"}, "notes_on_the_results": {"notes": ["Every transition is moved up by 1.85 eV, which makes the least direct gap 2.68 eV, as in HSE06. That is also its band gap, to within 0.02 eV.", "The transition across r²SCAN's least direct gap, at the zone-boundary point k = (0.5, 0.5, 0), is forbidden or nearly so: its Kane energy 2|p|²/m is under 0.01 eV. No transition at that point up to 3.0 eV higher has a mean Kane energy of 1 eV.", "Some polarisation reaches 1 per μm at 2.68 eV, and each has done so by 3.24 eV. But they don't all reach it at once until 7.59 eV.", "Up to 10 eV, the mean ε₂, smoothed, has peaks of 1.0 at 4.0 eV, 0.22 at 5.2 eV, 1.6 at 7.2 eV and 0.70 at 7.7 eV.", "The mean index rises by 0.0301 from 656 to 486 nm, for an Abbe number of 19.2, which doesn't count, since the crystal absorbs at or near those wavelengths.", "Sunlight (AM1.5G) offers 4.3 mA/cm² above the band gap of 2.67 eV, of which a film 500 nm thick on a mirror, with no reflection at its front, absorbs 1.4. With only the radiative loss of a perfect absorber with that gap, a film's efficiency would be 3.0%. That is as uncertain as the absorption near the edge.", "The shift exceeds the gap that it corrects, so the strength of the absorption near the edge is uncertain. Where that absorption is strong, the index is uncertain too, even at long wavelengths. In a magnet one shift for all transitions is crude, and those within an ion's own shell, which colour many such crystals, are missing.", "The remaining notes are on the crystal's structure and ground state.", "Without a U, the gap in r²SCAN of a compound with moments on an open d shell can be several times too narrow.", "The ground state leaves out spin–orbit coupling, which is strong on Ru, and can change or remove the moments, and with them the order and any gap."]}, "run_times": {"this_property": ["HSE06 single point with band energies (14 atoms, 32 k-points, bands at 6 k-points, spin-polarised): 69 s on 16 vCPUs (AMD EPYC).", "r²SCAN single point with independent-particle optics, 2 runs (14 atoms, 189 k-points, spin-polarised): 77 s (1 k-point for the optics, 40 empty bands) and 9.7 min (68 empty bands) on 16 vCPUs (AMD EPYC).", "Together these used 3.2 vCPU-hours."]}}